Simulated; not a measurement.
{"formula": "CrMn", "space_group": "Pm-3m", "property": "plasma frequency and Fermi velocity", "method": {"name": "r²SCAN", "program": "The DFT code and BoltzTraP2 26.3.1", "known_error": "In our tests on 28 metals, its plasma frequencies missed the measured ones by 13% in the median and were mostly too high, most of all in the magnets Fe and FeSn, at 1.7 and 2.6 times the measured."}, "notes": ["BoltzTraP2 interpolated the bands from 240 irreducible k-points. The sums over the Fermi surface are at 300 K, without spin–orbit coupling. The plasma frequency is Drude's, unscreened. All electrons are taken to have one mean free path λ, which isn't calculated. Correlations that make electrons heavier are left out.", "These are the figures of the magnetic order that is given, and can change much with that order.", "The remaining notes are on the crystal's structure and ground state.", "r²SCAN puts the magnetic metals Cr, Fe and Co too low in energy beside many of their compounds, so one that has been made can seem unstable, most of all where that element is among its competing phases.", "r²SCAN can give a metal moments that are too large, or that the real one lacks, and can choose the wrong order.", "r²SCAN's large moments on Cr or Mn made several metals' volumes over 5% too large in our tests."], "structure": {"cell": {"a": 3.044}, "sites": [["Cr", "1a", 0, 0, 0], ["Mn", "1b", 0.5, 0.5, 0.5]], "relaxed_in": "r²SCAN", "starting_structure": "a calculated one from the Open Quantum Materials Database"}, "values": {"plasma_frequency_eV": 5.22, "rms_fermi_velocity_1e5_m_per_s": 4.72, "resistivity_times_mean_free_path_1e-16_ohm_m2": 9.4, "spin_polarisation_of_current_percent": 61}, "ground_state": {"method": "r²SCAN", "program": "dft", "energy_above_hull_meV_per_atom": 23, "magnetic_order": "ferrimagnetic"}, "notes_on_the_results": {"notes": ["The mean plasma frequency is 4.68 eV for the majority spin and 2.31 eV for the minority spin, which add in squares. In these sums the two spins have 0.33 and 0.33 states per eV and atom, with root-mean-square velocities of 6.02 and 2.94 × 10⁵ m/s. With one relaxation time, the current's spin polarisation is 61%, in favour of the majority spin."]}, "run_times": {"this_property": ["r²SCAN single point with band energies, 3 runs (2 atoms, 8,788 k-points, spin-polarised): from 13 s (bands at 110 k-points) to 18 s (bands at 320 k-points) on 4 vCPUs (AMD EPYC), summing to 45 s.", "BoltzTraP2, band interpolation and Boltzmann transport, 2 runs (2 atoms, 4 bands): 11 s (110 irreducible k-points) and 11 s (240 irreducible k-points) on 4 vCPUs (AMD EPYC).", "Together these used 4.5 vCPU-minutes."]}}